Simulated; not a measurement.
{"formula": "TiSnO4", "space_group": "Cmmm", "property": "surface energy and band edges", "of": {"face": "(0 1 0)", "termination": "O, with TiSnO2 at 1.24 Å beneath it as cut"}, "method": {"name": "r²SCAN on a slab, with HSE06 for the band edges that are marked so", "program": "dft", "known_error": "In our tests on ten faces, ionisation energies were on average 0.4 eV off in HSE06 and 0.8 in r²SCAN, and up to 1.1 and 1.7 too low (MgO), and seven faces' affinities 0.3 and 0.4 eV off on average, and up to 0.9 and 1.2; the surface energy is untested."}, "notes": ["The cut breaks 9.8 Sn–O (2.08 Å) bonds per nm², for the two new faces together.", "The slab is bare and stoichiometric. A learned potential (PET-OMat) chose its cut and starting positions, from which r²SCAN relaxed it, with its middle held. A reconstruction may have been missed.", "The values leave out spin–orbit coupling.", "The remaining notes are on the crystal's structure and ground state.", "The gap in r²SCAN is typically 20 to 30% too narrow, by our tests."], "caution": "Some of these results are doubtful; see the notes after them.", "structure": {"cell": {"a": 6.619, "b": 6.643, "c": 3.071}, "sites": [["Ti", "2a", 0, 0, 0], ["Sn", "2c", 0.5, 0, 0.5], ["O", "4g", 0.2969, 0, 0], ["O", "4j", 0, 0.1871, 0.5]], "relaxed_in": "r²SCAN", "starting_structure": "a calculated one from the Materials Project", "slab": {"atoms": 42, "thickness_A": 23.3, "surface_cell": {"a": 3.07, "b": 6.62, "gamma": 90.0}}}, "values": {"surface_energy_J_per_m2": 0.96, "ionisation_energy_eV": 7.5, "electron_affinity_eV": 5.29, "ionisation_energy_hse06_eV": 8.33, "electron_affinity_hse06_eV": 4.93, "gap_at_face_eV": 2.21, "tensile_surface_stress_averaged_over_directions_N_per_m": 1.0, "outer_atoms_move_out_from_slab_middle_A": {"O": -0.01}}, "ground_state": {"method": "r²SCAN", "program": "dft", "energy_above_hull_meV_per_atom": 25, "magnetic_order": "none"}, "notes_on_the_results": {"notes": ["The surface stress isn't converged with thickness: a thinner slab gives 0.6 N/m."]}, "run_times": {"this_property": ["The learned potential PET-OMat, first guess at the structure, which DFT may not use (6 atoms): 12 s on 4 vCPUs (AMD EPYC).", "The learned potential PET-OMat, screening and relaxations of candidate slabs, 3 runs (at most 128 atoms): from 43 s (1 face) to 4.7 min (13 faces) on 16 vCPUs, summing to 6.2 min.", "r²SCAN relaxation in a fixed cell, 6 runs (cell with vacuum): from 8 s (30 atoms, 18 k-points, 5 steps) to 20 s (30 atoms, 24 k-points, 5 steps) on 16 vCPUs (AMD EPYC), summing to 80 s.", "r²SCAN single point, 9 runs: from 4 s (6 atoms, 210 k-points) to 29 s (30 atoms, 28 k-points, cell with vacuum) on 4 vCPUs (AMD EPYC), summing to 1.8 min.", "r²SCAN single point, 4 runs (cell with vacuum): from 12 s (42 atoms, 28 k-points) to 17 s (30 atoms, 35 k-points) on 16 vCPUs (AMD EPYC), summing to 56 s.", "r²SCAN single point with band energies, 3 runs (cell with vacuum): from 22 s to 28 s (both of those: 42 atoms, 28 k-points, bands at 28 k-points) on 16 vCPUs (AMD EPYC), summing to 78 s.", "r²SCAN single point with band energies (6 atoms, 128 k-points, bands at 1 k-point): 3 s on 4 vCPUs (AMD EPYC).", "HSE06 single point (6 atoms, 128 k-points): 6 s on 16 vCPUs (AMD EPYC).", "HSE06 single point, 3 runs (cell with vacuum): from 48 s (18 atoms, 12 k-points) to 96 s (30 atoms, 8 k-points) on 16 vCPUs (AMD EPYC), summing to 3.9 min.", "Together these used 3.8 vCPU-hours.", "These runs were for 3 cuts of its faces together."]}}